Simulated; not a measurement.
{"formula": "LaCoRhAs2", "space_group": "P4/nmm", "property": "orbital make-up of the electronic states", "method": {"name": "r²SCAN, with Löwdin's projections of the states", "program": "our DFT code", "known_error": "In our tests on 61 crystals, our DFT code and VASP agreed within 0.05 eV on a centre and 1 point on a share nine times in ten, but another choice of orbitals often changes a share by 10 to 60% of itself, and typically moves a centre by 0.1 eV, or by 0.3 for an early metal's d and 0.7 for a metal's p."}, "notes": ["Our DFT code projects the states on free atoms' orbitals, made orthogonal by Löwdin's method, and our own script averages over energy, so counts and shares are approximate.", "A shell's centre is the mean energy of the middle 80% of its filled states, over all its element's atoms, and its marks are the means around their 10% and 90% points. Its count includes its share of the bonds, so a formally empty shell has one too.", "Energies are from the Fermi level, and states are counted down to −12 eV, or −17 for La 5d, As 4s and As 4p. A shell may have gaps between its marks, so its centre is a mean and needn't be a level. Weight in a distant band can pull a mark far out, and the centre too.", "Densities of states are of both spins, and are converged to about 5%, except beside narrow peaks and in dips. Those at the Fermi level are averaged over about 0.1 eV, so beside a steep edge they take in its tail.", "The rest of the states lies in shells that aren't named, such as most elements' outer s, or in no orbital, as between the atoms. Most metals' empty p shells aren't projected on, so their neighbours' counts and shares take in part of that weight.", "The d shell of La is wide enough to take in part of the neighbours' states, so its weight in the filled states and at the Fermi level can be too high.", "The f shell of La is empty in the free atom, so its count is mixed in from other states, and its weight in the filled states and at the Fermi level depends much on the projection.", "The remaining notes are on the crystal's structure and ground state.", "r²SCAN puts the magnetic metals Cr, Fe and Co too low in energy beside many of their compounds, so one that has been made can seem unstable, most of all where that element is among its competing phases.", "r²SCAN can give a metal moments that are too large, or that the real one lacks, and can choose the wrong order."], "caution": "The crystal's structure or ground state is in some doubt; see the notes after the results.", "values": {"filled_shells": {"La 5d": {"electrons_per_atom": 2.2, "centre_eV": -2.77, "lower_mark_eV": null, "upper_mark_eV": -0.4}, "La 4f": {"electrons_per_atom": 0.2, "centre_eV": -1.69, "lower_mark_eV": -5.0, "upper_mark_eV": -0.2}, "Co 3d": {"electrons_per_atom": 7.9, "centre_eV": -1.67, "lower_mark_eV": -3.7, "upper_mark_eV": -0.5}, "Rh 4d": {"electrons_per_atom": 8.3, "centre_eV": -2.97, "lower_mark_eV": -5.4, "upper_mark_eV": -1.1}, "As 4s": {"electrons_per_atom": 1.5, "centre_eV": -11.75, "lower_mark_eV": -12.8, "upper_mark_eV": -7.3}, "As 4p": {"electrons_per_atom": 3.5, "centre_eV": -4.11, "lower_mark_eV": -6.1, "upper_mark_eV": -1.1}}, "states_at_the_fermi_level_per_eV_per_atom": 0.51, "mean_states_per_eV_per_atom_in_ranges_from_the_fermi_level": {"−1.5 to 0 eV": 0.96, "−0.3 to 0 eV": 0.63, "0 to 0.3 eV": 0.49, "0 to 1.5 eV": 0.43}, "shares_at_the_fermi_level_percent": {"Co 3d": 32, "As 4p": 21, "La 5d": 19, "Rh 4d": 16, "La 4f": 4, "As 4s": 3, "the rest": 6}, "states_at_the_fermi_level_per_eV_per_atom_of_its_element": {"La 5d": 0.47, "La 4f": 0.093, "Co 3d": 0.81, "Rh 4d": 0.4, "As 4s": 0.038, "As 4p": 0.27}}, "structure": {"origin_choice": 2, "cell": {"a": 4.304, "c": 9.689}, "sites": [["La", "2c", 0.25, 0.25, 0.2451], ["Co", "2a", 0.75, 0.25, 0], ["Rh", "2c", 0.25, 0.25, 0.6206], ["As", "2b", 0.75, 0.25, 0.5], ["As", "2c", 0.25, 0.25, 0.8813]], "relaxed_in": "r²SCAN", "starting_structure": "a calculated one from the Open Quantum Materials Database"}, "ground_state": {"method": "r²SCAN", "program": "our DFT code", "energy_above_hull_meV_per_atom": 82, "magnetic_order": "ferromagnetic", "kind_of_order_is_decided_in_this_method": false}, "notes_on_the_results": {"notes": ["Part of La 5d lies far down, among the s bands, which pull its lower mark down to −9.0 eV, so that isn't given as a value.", "Within 1.5 eV of the Fermi level the density of states, per eV and atom and averaged over about 0.1 eV, is highest (1.32) at −0.75 eV. It stays above half of that from −2.88 to −0.18 eV, which reaches beyond those 1.5 eV. Within 1.5 eV of the Fermi level it is lowest (0.19) at +0.90 eV.", "The remaining notes are on the crystal's structure and ground state.", "Another structure of this formula, one built by analogy with a form of LaNiRhAs₂, in space group P4/nmm too but with its atoms arranged differently, lies 52 meV per atom below the crystal.", "The magnetic order is undecided, since the lowest states are too close to rank with confidence."]}, "run_times": {"this_property": ["Our DFT code, r²SCAN single point with density of states (10 atoms, 256 k-points, 1,575-point k-mesh for the density of states, spin-polarised): 54 s on 16 vCPUs (Intel Xeon)."]}}